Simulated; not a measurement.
{"formula": "Zr3FeZn", "space_group": "Fmmm", "property": "orbital make-up of the electronic states", "method": {"name": "r²SCAN, with Löwdin's projections of the states", "program": "our DFT code", "known_error": "In our tests on 61 crystals, our DFT code and VASP agreed within 0.05 eV on a centre and 1 point on a share nine times in ten, but another choice of orbitals often changes a share by 10 to 60% of itself, and typically moves a centre by 0.1 eV, or by 0.3 for an early metal's d and 0.7 for a metal's p."}, "notes": ["Our DFT code projects the states on free atoms' orbitals, made orthogonal by Löwdin's method, and our own script averages over energy, so counts and shares are approximate.", "A shell's centre is the mean energy of the middle 80% of its filled states, over all its element's atoms, and its marks are the means around their 10% and 90% points. Its count includes its share of the bonds, so a formally empty shell has one too.", "In our tests against measurement (in arXiv:1505.05245 and arXiv:2007.11150), r²SCAN put the d states of Zn and Cd 1.6 to 3.2 eV too high.", "Energies are from the Fermi level, and states are counted down to −12 eV, or −17 for Zr 4d and Zn 3d. A shell may have gaps between its marks, so its centre is a mean and needn't be a level. Weight in a distant band can pull a mark far out, and the centre too.", "Densities of states are of both spins, and are converged to about 5%, except beside narrow peaks and in dips. Those at the Fermi level are averaged over about 0.1 eV, so beside a steep edge they take in its tail.", "The rest of the states lies in shells that aren't named, such as most elements' outer s, or in no orbital, as between the atoms. Most metals' empty p shells aren't projected on, so their neighbours' counts and shares take in part of that weight.", "The remaining notes are on the crystal's structure and ground state.", "r²SCAN puts the magnetic metals Cr, Fe and Co too low in energy beside many of their compounds, so one that has been made can seem unstable, most of all where that element is among its competing phases.", "r²SCAN can give a metal moments that are too large, or that the real one lacks, and can choose the wrong order."], "structure": {"cell": {"a": 5.854, "b": 8.857, "c": 14.843}, "sites": [["Zr", "8i", 0, 0, 0.1969], ["Zr", "16m", 0, 0.181, 0.3909], ["Fe", "8f", 0.25, 0.25, 0.25], ["Zn", "8g", 0.1985, 0, 0]], "relaxed_in": "r²SCAN", "starting_structure": "a calculated one from the Alexandria database"}, "values": {"filled_shells": {"Zr 4d": {"electrons_per_atom": 3.2, "centre_eV": -1.75, "lower_mark_eV": -3.7, "upper_mark_eV": -0.3}, "Fe 3d": {"electrons_per_atom": 6.8, "centre_eV": -2.23, "lower_mark_eV": -3.2, "upper_mark_eV": -0.8}, "Zn 3d": {"electrons_per_atom": 9.9, "centre_eV": -7.29, "lower_mark_eV": -7.8, "upper_mark_eV": -7.0}}, "states_at_the_fermi_level_per_eV_per_atom": 0.82, "mean_states_per_eV_per_atom_in_ranges_from_the_fermi_level": {"−1.5 to 0 eV": 0.95, "−0.3 to 0 eV": 0.82, "0 to 0.3 eV": 0.88, "0 to 1.5 eV": 0.96}, "shares_at_the_fermi_level_percent": {"Zr 4d": 66, "Fe 3d": 18, "the rest": 16}, "states_at_the_fermi_level_per_eV_per_atom_of_its_element": {"Zr 4d": 0.9, "Fe 3d": 0.72, "Zn 3d": 0.015}}, "ground_state": {"method": "r²SCAN", "program": "our DFT code", "energy_above_hull_meV_per_atom": 132, "magnetic_order": "antiferromagnetic"}, "notes_on_the_results": {"notes": ["Within 1.5 eV of the Fermi level the density of states, per eV and atom and averaged over about 0.1 eV, is highest (1.25) at +0.55 eV. Within 1.5 eV of the Fermi level it is lowest (0.69) at +1.15 eV."]}, "run_times": {"this_property": ["Our DFT code, r²SCAN single point with density of states (40 atoms, 147 k-points, 576-point k-mesh for the density of states, spin-polarised): 16 min on 16 vCPUs (AMD EPYC)."]}}